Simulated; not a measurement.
{"formula": "La7GdO12", "space_group": "I2_12_12_1", "property": "relaxed structure and formation energy", "method": {"name": "r²SCAN", "program": "dft", "known_error": "On oxides and halides in our tests, it missed measured formation enthalpies by 0.07 eV per atom and volumes by 1% on average. Its competing phases and elements may have used any of our builds. Put on one zero, their energies agreed within 0.13 meV per atom in nine of ten, but about one magnetic run in fifty ended in another state."}, "notes": ["A learned potential took the relaxation's first steps, and DFT finished it. No distortion of lower symmetry was looked for, except any that an order of spins or orbitals brings, so the crystal may be unstable against one.", "The hull is built from a list of measured and predicted phases of these elements, in the same method. Most of those were relaxed by a learned potential and then loosely by DFT, which in a few left the potential's cell as it was.", "A label such as La1 counts that element's sites, in the structure's order.", "The formation energy is relative to double hcp La, ferromagnetic hcp Gd and O₂ molecules.", "Our list of phases has no other structure of this formula, so none was compared.", "The gap in r²SCAN is typically 20 to 30% too narrow, by our tests.", "r²SCAN can choose the wrong magnetic order, or give one to a crystal that really has none."], "caution": "Some of these results are doubtful; see the notes after them.", "structure": {"cell": {"a": 11.294, "b": 11.302, "c": 11.319}, "sites": [["La", "4a", 0.2208, 0, 0.25], ["La", "4a", 0.724, 0, 0.25], ["La", "4b", 0.25, 0.7783, 0], ["La", "4c", 0, 0.25, 0.2186], ["La", "4c", 0, 0.25, 0.7234], ["La", "8d", 0.0011, 0.0038, 0.9975], ["Gd", "4b", 0.25, 0.2811, 0], ["O", "8d", 0.1006, 0.1375, 0.3713], ["O", "8d", 0.108, 0.3556, 0.8741], ["O", "8d", 0.1284, 0.1019, 0.6405], ["O", "8d", 0.129, 0.3973, 0.1356], ["O", "8d", 0.1391, 0.3725, 0.6027], ["O", "8d", 0.1442, 0.1335, 0.0978]], "relaxed_in": "r²SCAN", "before_relaxation": {"source": "a guess, made by putting other elements into another crystal's structure, and relaxing or resizing it with learned potentials", "space_group": "I2_12_12_1", "cell": {"a": 11.29, "b": 11.296, "c": 11.308}, "sites": [["La", "4a", 0.2208, 0, 0.25], ["La", "4a", 0.7233, 0, 0.25], ["La", "4b", 0.25, 0.7789, 0], ["La", "4c", 0, 0.25, 0.2182], ["La", "4c", 0, 0.25, 0.723], ["La", "8d", 0.0008, 0.0034, 0.9978], ["Gd", "4b", 0.25, 0.2814, 0], ["O", "8d", 0.101, 0.1368, 0.3706], ["O", "8d", 0.1078, 0.3563, 0.8735], ["O", "8d", 0.1284, 0.1018, 0.6399], ["O", "8d", 0.1293, 0.3979, 0.1355], ["O", "8d", 0.1386, 0.3719, 0.6024], ["O", "8d", 0.1434, 0.134, 0.0978]]}}, "values": {"formation_energy_eV_per_atom": -3.68, "energy_above_hull_meV_per_atom": 8, "cohesive_energy_eV_per_atom": 6.96, "band_gap_eV": 3.93, "gap_is_direct": false, "least_direct_gap_eV": 4.02, "density_g_per_cm3": 6.08, "volume_Å3_per_atom": 18.06, "magnetic_order": "ferromagnetic", "kind_of_order_is_decided_in_this_method": false, "net_moment_μB_per_formula_unit": 7.0, "dimensions_of_bonding": 3, "is_polar": false, "nearest_neighbours_Å": {"Gd–O": 2.31, "La–O": 2.4}, "neighbours": {"La1, La2, La3, La4, La5 and La6": "6 O at 2.40 to 2.52 Å", "Gd": "6 O (2 at 2.31, 2 at 2.33 and 2 at 2.44 Å)", "O1, O3 and O5": "4 La at 2.40 to 2.50 Å", "O2 and O6": "1 Gd at 2.31 to 2.33 Å and 3 La at 2.41 to 2.52 Å", "O4": "3 La (2 at 2.40 and 1 at 2.42 Å) and 1 Gd at 2.44 Å"}, "shortest_distances_of_other_pairs_Å": {"La–Gd": 3.74, "La–La": 3.74}, "lowest_mixture_of_other_formulas": [{"formula": "La2O3", "space_group": "P-3m1", "share_of_atoms": 0.875, "formation_energy_eV_per_atom": -3.683, "structure_is_from": "the Materials Project"}, {"formula": "Gd2O3", "space_group": "Ia-3", "share_of_atoms": 0.125, "formation_energy_eV_per_atom": -3.722, "structure_is_from": "the Materials Project"}], "energy_above_that_mixture_meV_per_atom": 8}, "notes_on_the_results": {"notes": ["The lowest orders that were compared lie within 1 meV per magnetic atom of each other, so in this method the crystal would order only below about 10 K, if at all, unless other pairs of spins couple more strongly.", "Through its 6 O, each La shares edges with 4 to 6 La and 0 to 2 Gd, and corners with 4 to 6 La (La–O–La 118 to 124°) and 0 to 2 Gd. Through its 6 O, Gd shares edges with 6 La, and corners with 6 La.", "The relaxed crystal is itself among the listed phases, one built by analogy with a form of DyY₇O₁₂.", "The magnetic order is undecided, since the lowest states are too close to rank with confidence.", "The band gap runs from the top of the valence bands at a point near k = (0.78, 0, 0) in the majority spin to the bottom of the conduction bands at Γ in the other. The least direct gap within one spin lies at Γ. Here k is in the reciprocal axes of the conventional cell."]}, "run_times": {"relaxation_and_ground_state": ["The learned potential PET-OMat, first guess at the structure, which DFT may not use (40 atoms): 10 s on 4 vCPUs (AMD EPYC).", "r²SCAN single point, 14 runs (spin-polarised): from 16 s (40 atoms, 16 k-points, light settings) to 1.7 min (40 atoms, 72 k-points) on 16 vCPUs (AMD EPYC), summing to 8.6 min.", "r²SCAN relaxation (40 atoms, 16 k-points, spin-polarised, 6 steps): 48 s on 16 vCPUs (AMD EPYC).", "r²SCAN single point with band energies, 2 runs (40 atoms, 72 k-points, spin-polarised): 94 s (bands at 12 k-points) and 1.9 min (bands at 41 k-points) on 16 vCPUs (AMD EPYC).", "Together these used 3.4 vCPU-hours."]}}